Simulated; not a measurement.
{"formula": "Gd3(BO3)S3", "space_group": "P-1", "property": "surface energy and band edges", "of": {"face": "(0 0 1)", "termination": "S, with S at 0.25 Å and Gd at 0.73 Å beneath it as cut"}, "method": {"name": "r²SCAN on a slab, with HSE06 for the band edges that are marked so", "program": "dft", "known_error": "Magnets with a gap are untested, and on ten faces of other crystals ionisation energies were on average 0.8 eV too low in r²SCAN and 0.4 eV off in HSE06, and up to 1.7 and 1.1 too low."}, "notes": ["The slab was started in the crystal's magnetic order, and no other was tried at the face.", "The moments are sizes, for each element's outermost atoms, however deep those lie. Each is within a sphere whose radius is about 0.4 of its atom's shortest bond, so a change in that bond at the face changes the value by that alone.", "The cut breaks 13.2 Gd–S (2.83 to 2.90 Å) bonds per nm², for the two new faces together.", "The slab's atoms weren't shaken in DFT, so any distortion that orders the orbitals at the face may have been missed. In our tests with a U on six faces whose ions have a choice of orbitals, shaking lowered two surface energies, by 12 and 23%.", "The slab is bare and stoichiometric. A learned potential (PET-OMat, with Tb for Gd) chose its cut and starting positions, from which r²SCAN relaxed it, with its middle held. A reconstruction may have been missed.", "The remaining notes are on the crystal's structure and ground state.", "The gap in r²SCAN is typically 20 to 30% too narrow, by our tests.", "r²SCAN can choose the wrong magnetic order, or give one to a crystal that really has none."], "caution": "The crystal's structure or ground state is in some doubt; see the notes after the results.", "values": {"surface_energy_J_per_m2": 0.57, "ionisation_energy_eV": 6.58, "electron_affinity_eV": 4.74, "ionisation_energy_hse06_eV": 6.95, "electron_affinity_hse06_eV": 4.53, "gap_at_face_eV": 1.84, "tensile_surface_stress_averaged_over_directions_N_per_m": 2.7, "outer_atoms_move_out_from_slab_middle_A": {"S": 0.05}, "moment_within_spheres_of_topmost_atoms_μB": {"Gd": 6.9}, "their_moment_within_spheres_in_the_crystal_μB": {"Gd": 6.9}}, "structure": {"cell": {"a": 3.983, "b": 7.609, "c": 11.186, "alpha": 91.25, "beta": 91.24, "gamma": 90.49}, "sites": [["Gd", "2i", 0.2262, 0.2379, 0.006], ["Gd", "2i", 0.2294, 0.6298, 0.6771], ["Gd", "2i", 0.2639, 0.1397, 0.6477], ["B", "2i", 0.3912, 0.5602, 0.1478], ["O", "2i", 0.2654, 0.6297, 0.0442], ["O", "2i", 0.2776, 0.4014, 0.1882], ["O", "2i", 0.3216, 0.3638, 0.802], ["S", "2i", 0.2367, 0.6264, 0.4176], ["S", "2i", 0.252, 0.9413, 0.8602], ["S", "2i", 0.2533, 0.1158, 0.395]], "relaxed_in": "r²SCAN", "starting_structure": "a measured one from the Crystallography Open Database", "slab": {"atoms": 40, "thickness_A": 22.4, "surface_cell": {"a": 3.98, "b": 7.61, "gamma": 90.5}}}, "ground_state": {"method": "r²SCAN", "program": "dft", "energy_above_hull_meV_per_atom": 0, "magnetic_order": "antiferromagnetic", "kind_of_order_is_decided_in_this_method": false}, "notes_on_the_results": {"notes": ["The remaining notes are on the crystal's structure and ground state.", "The magnetic order is undecided, since the lowest states are too close to rank with confidence.", "The gap depends on the order: in r²SCAN and on the same k-points, another state, with a net moment of 7.0 μB per formula unit, has a gap that is 0.21 eV narrower."]}, "run_times": {"this_property": ["The learned potential PET-OMat, first guess at the structure, which DFT may not use (20 atoms): 8 s on 4 vCPUs (AMD EPYC).", "The learned potential PET-OMat, screening and relaxations of candidate slabs, 4 runs: from 2.0 min (at most 96 atoms, 1 face) to 7.9 min (at most 96 atoms, 13 faces) on 16 vCPUs (AMD EPYC), summing to 19 min.", "r²SCAN relaxation in a fixed cell, 5 runs (spin-polarised, cell with vacuum): from 51 s (20 atoms, 15 k-points, 5 steps) to 4.7 min (60 atoms, 10 k-points, 8 steps) on 16 vCPUs (Intel Xeon), summing to 13 min.", "r²SCAN single point, 9 runs (spin-polarised): from 26 s (20 atoms, 54 k-points) to 2.2 min (60 atoms, 12 k-points, cell with vacuum) on 16 vCPUs (Intel Xeon), summing to 9.4 min.", "r²SCAN single point (20 atoms, 8 k-points, spin-polarised, cell with vacuum): 79 s on 4 vCPUs (Intel Xeon).", "r²SCAN single point with band energies, 3 runs (spin-polarised): from 15 s (20 atoms, 24 k-points, bands at 1 k-point) to 5.2 min (60 atoms, 12 k-points, bands at 26 k-points, cell with vacuum) on 16 vCPUs (Intel Xeon), summing to 8.2 min.", "HSE06 single point with band energies (20 atoms, 24 k-points, bands at 2 k-points, spin-polarised): 2.6 min on 16 vCPUs (Intel Xeon).", "HSE06 single point, 2 runs (spin-polarised, cell with vacuum): 1.8 min (20 atoms, 8 k-points) and 3.5 min (40 atoms, 4 k-points) on 16 vCPUs (Intel Xeon).", "Together these used 15 vCPU-hours.", "These runs were for 3 cuts of its faces together."]}}